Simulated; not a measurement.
{"material": "amorphous SiO₂/largely crystalline HfO₂ with an oxide layer of 50% Ba and 50% Po", "family": "dipole layers between amorphous silica and largely crystalline hafnia", "design": {"dopant": "Ba", "codopant": "Po", "share": 50}, "added_cations_1e14_per_cm2": {"Ba": 3.63, "Po": 3.63}, "method": "Learned potentials made this structure. NEP89 quenched the two films, and PET-MAD relaxed them, and then, with every mass set to 25 u, melted the middle of the stack at 5000 K, held it at 3200 K for 4.5 ps, cooled it to 1400 K in 9 ps and then to 100 K, and relaxed it. r²SCAN at 500 eV (PAW, Γ point, dipole correction) then relaxed it for up to 12 steps, towards 0.12 eV/Å. Atoms tagged 0 stayed where the potentials put them, and those tagged 2 moved as one body. The undoped stacks' and crystalline oxides' values were calculated beforehand in the DFT code, with the same PAW files. A threshold shift is the vacuum step of a blank, which is the same stack with a layer of HfO₂, less this stack's.", "check_against_measurements": "This method missed its check: for six elements, differences between mean shifts were 0.32 V off, where 0.25 was allowed and predicting no change gives 0.44. That supports a large change's direction, and not its size. The other quantities are unchecked. No measured shift was compared for Ba. No measured shift was compared for Po.", "limits": "There is no silicon channel, gate metal or fixed charge, and the layer was put at the interface by hand. The potentials have no explicit long-range electrostatics. PET-MAD's energies favour large dipoles more than r²SCAN's do, so it probably exaggerates differences between layers. The slab's free faces can set its gap. The melt's height is fixed by an assumed volume for each oxide, which the added thickness mostly repeats.", "note": "This is one small glass. Its step scatters from glass to glass by 0.6 to 1.2 V, depending on the layer, so only the mean of many is a prediction. A state's shares are as the DFT code divides it among the atoms, and another division would give other shares.", "zero_of_the_shifts": "The blank only adds HfO₂ to HfO₂, which should shift nothing, yet its vacuum step lies 0.26 ± 0.05 V from that of the stack with no layer, for an unknown cause. So the zero of these shifts is unsure by about that much, and those from the blank were mostly more negative than the measured ones.", "threshold_shift_of_all_cells_V": {"mean": -1.152, "standard_error": 0.073, "cells": 127, "mean_from_the_stack_with_no_layer": -0.888}, "r2SCAN": {"vacuum_step_hafnia_less_silica_eV": -0.57, "slab_gap_eV": 3.501, "highest_filled_state_shares": {"Si": 0.02, "O": 0.94, "Hf": 0.01, "Po": 0.01, "Ba": 0.01}, "lowest_empty_state_shares": {"Si": 0.01, "O": 0.51, "Hf": 0.03, "Po": 0.41, "Ba": 0.03}, "threshold_shift_V": -0.958, "largest_force_left_eV_per_angstrom": 1.255, "dopants": {"Ba": {"effective_coordination_number": 6.85, "oxygen_bond_angstrom": 2.832, "share_of_its_oxygens_on_Si": 0.5, "share_of_its_oxygens_on_Hf": 0.38}, "Po": {"effective_coordination_number": 4.33, "oxygen_bond_angstrom": 2.132, "share_of_its_oxygens_on_Si": 0.43, "share_of_its_oxygens_on_Hf": 0.29}}, "Si_O_Si_bridges": 43, "oxygens_on_one_Si": 10, "O_O_bonds": 0}, "structure_from_the_learned_potentials": {"cell_angstrom": [10.5, 10.5, 30.0], "elements": "Si O O O O O O O O O Si O Si O O Si Si Si O O O O Si O O O O O Si O O Si O O O Si Si O O O O O O O O Si O Si O O Si Si Si O Si Si Si Si O O Si O O Si O O O Si O O Si O O O Hf Hf Hf O O Hf Hf O O O O Hf O O O Hf O O Hf O O O Hf O O Hf Hf Hf O Hf O O O O Hf O Hf O O O Hf Hf O O O O Hf O Hf O Hf O O O O Hf O O O O O O O Hf O O O O Hf Hf O O O Po O Po O O O Ba O Ba Po O Po Ba Ba O O O", "tags": "10111111100010110000100100100100111111000100100010111111100011001100011121121111111122221112121212122121122122222111212221212212122211211121122211111111111111111111", "positions_angstrom": [[6.755, 4.195, 11.676], [1.604, 3.578, 8.764], [9.109, 1.546, 9.797], [2.333, 2.676, 11.067], [7.638, 5.496, 12.167], [8.141, 9.689, 9.967], [4.272, 3.703, 15.43], [6.015, 4.592, 10.277], [5.67, 9.234, 10.642], [5.848, 6.997, 9.127], [1.526, 3.075, 7.231], [8.261, 9.441, 5.5], [9.304, 2.352, 11.159], [1.726, 1.472, 7.166], [9.921, 6.649, 11.916], [0.507, 7.878, 11.854], [8.939, 3.014, 6.146], [4.393, 4.19, 7.173], [9.164, 0.213, 7.623], [5.529, 4.785, 6.115], [3.958, 0.631, 10.841], [5.599, 0.946, 6.329], [9.341, 0.075, 6.006], [0.025, 9.03, 12.843], [7.541, 5.536, 7.684], [2.897, 3.779, 6.568], [4.204, 7.295, 15.18], [0.413, 10.182, 5.744], [8.28, 0.438, 8.944], [1.961, 7.316, 12.305], [4.138, 5.215, 8.406], [7.196, 8.347, 6.132], [10.323, 3.588, 10.812], [7.646, 8.093, 11.962], [1.433, 0.35, 10.197], [0.698, 1.365, 13.573], [1.603, 9.348, 9.583], [5.717, 3.796, 12.824], [1.435, 9.415, 7.984], [3.192, 10.084, 6.095], [8.231, 4.339, 5.443], [9.991, 1.61, 12.434], [5.116, 2.912, 7.869], [6.744, 0.899, 8.658], [8.386, 6.659, 9.855], [7.1, 5.345, 6.125], [7.702, 2.66, 7.17], [7.386, 6.855, 8.628], [3.09, 8.83, 9.999], [7.171, 6.848, 5.445], [1.375, 3.746, 10.344], [4.991, 5.738, 9.69], [2.444, 1.087, 11.235], [7.881, 3.024, 11.573], [4.38, 9.822, 9.92], [8.367, 6.759, 11.456], [7.155, 9.504, 11.269], [1.708, 10.411, 6.727], [7.702, 8.119, 7.662], [9.097, 1.572, 5.354], [5.416, 7.755, 16.256], [5.509, 6.311, 17.08], [4.488, 10.1, 8.324], [6.295, 1.896, 7.467], [0.552, 8.362, 10.301], [0.245, 0.28, 14.714], [5.653, 8.899, 6.15], [4.717, 10.113, 6.715], [10.487, 3.394, 6.657], [1.808, 5.169, 10.94], [2.832, 6.014, 11.87], [4.12, 6.287, 10.93], [4.625, 5.962, 24.645], [1.103, 5.96, 20.922], [5.092, 5.962, 19.125], [6.064, 9.465, 23.119], [10.231, 2.423, 19.306], [3.789, 0.876, 18.811], [1.047, 2.739, 14.297], [7.649, 0.685, 20.513], [2.514, 7.689, 20.478], [9.103, 7.739, 18.959], [6.297, 2.45, 21.009], [6.311, 5.946, 20.912], [2.184, 5.964, 24.594], [0.814, 2.464, 23.113], [9.876, 9.464, 24.645], [4.949, 0.715, 22.827], [3.623, 5.918, 20.656], [5.032, 2.457, 19.418], [6.295, 9.507, 20.942], [10.198, 7.714, 22.831], [5.036, 9.482, 19.084], [4.95, 7.713, 22.832], [1.105, 7.833, 19.029], [10.2, 4.215, 22.829], [10.237, 9.494, 19.391], [2.184, 2.464, 24.587], [6.34, 4.133, 18.994], [8.73, 4.212, 24.222], [6.067, 2.464, 23.124], [7.701, 4.255, 20.513], [9.876, 5.963, 24.645], [7.684, 7.712, 20.528], [1.062, 0.709, 18.936], [4.95, 4.213, 22.831], [2.225, 0.712, 22.632], [9.07, 4.252, 18.946], [0.815, 5.965, 23.119], [2.184, 9.468, 24.592], [3.477, 4.212, 24.219], [7.435, 2.467, 24.601], [7.478, 4.209, 22.638], [8.789, 2.476, 20.736], [2.489, 4.21, 20.486], [10.351, 5.924, 19.256], [7.477, 0.719, 22.638], [1.056, 2.429, 20.946], [7.476, 7.714, 22.637], [4.625, 9.463, 24.643], [3.478, 0.712, 24.217], [9.422, 7.205, 14.67], [6.064, 5.963, 23.121], [3.592, 2.459, 20.829], [3.479, 7.712, 24.221], [7.434, 9.467, 24.592], [6.286, 0.761, 18.988], [2.227, 4.215, 22.633], [1.048, 9.522, 20.976], [8.729, 7.713, 24.221], [9.878, 2.462, 24.642], [10.198, 0.713, 22.827], [8.836, 9.443, 20.831], [1.11, 4.147, 18.994], [4.625, 2.461, 24.646], [8.278, 4.819, 15.801], [9.064, 0.665, 19.009], [2.439, 0.724, 20.446], [7.435, 5.965, 24.594], [7.822, 2.092, 15.097], [8.852, 5.978, 20.725], [2.227, 7.713, 22.637], [0.814, 9.464, 23.117], [8.73, 0.713, 24.222], [0.04, 6.146, 17.161], [6.849, 8.032, 15.521], [3.258, 5.295, 13.252], [9.203, 9.358, 14.48], [2.039, 0.769, 12.771], [8.074, 3.066, 16.821], [4.896, 9.103, 17.022], [7.191, 0.12, 12.375], [3.837, 4.1, 18.839], [9.91, 4.632, 13.815], [9.677, 8.947, 16.501], [2.106, 2.855, 16.721], [8.649, 6.973, 16.624], [6.308, 7.775, 19.079], [4.964, 5.266, 14.47], [2.015, 7.959, 16.612], [5.742, 1.374, 13.903], [10.025, 2.566, 17.157], [3.58, 9.484, 20.562], [3.761, 7.618, 18.847]]}, "structure_after_r2SCAN": {"cell_angstrom": [10.5, 10.5, 30.0], "elements": "Si O O O O O O O O O Si O Si O O Si Si Si O O O O Si O O O O O Si O O Si O O O Si Si O O O O O O O O Si O Si O O Si Si Si O Si Si Si Si O O Si O O Si O O O Si O O Si O O O Hf Hf Hf O O Hf Hf O O O O Hf O O O Hf O O Hf O O O Hf O O Hf Hf Hf O Hf O O O O Hf O Hf O O O Hf Hf O O O O Hf O Hf O Hf O O O O Hf O O O O O O O Hf O O O O Hf Hf O O O Po O Po O O O Ba O Ba Po O Po Ba Ba O O O", "tags": "10111111100010110000100100100100111111000100100010111111100011001100011121121111111122221112121212122121122122222111212221212212122211211121122211111111111111111111", "positions_angstrom": [[6.753, 4.156, 11.655], [1.604, 3.578, 8.764], [9.143, 1.536, 9.749], [2.372, 2.764, 10.994], [7.688, 5.427, 12.137], [8.147, 9.659, 9.926], [4.608, 3.441, 15.387], [5.994, 4.607, 10.282], [5.639, 9.295, 10.634], [5.848, 6.997, 9.127], [1.526, 3.075, 7.231], [8.261, 9.441, 5.5], [9.298, 2.409, 11.076], [1.726, 1.472, 7.166], [9.886, 6.774, 11.958], [0.489, 7.995, 11.863], [8.939, 3.014, 6.146], [4.393, 4.19, 7.173], [9.164, 0.213, 7.623], [5.529, 4.785, 6.115], [3.98, 0.691, 10.798], [5.599, 0.946, 6.329], [9.341, 0.075, 6.006], [0.145, 9.262, 12.767], [7.541, 5.536, 7.684], [2.897, 3.779, 6.568], [4.013, 8.151, 14.054], [0.413, 10.182, 5.744], [8.28, 0.438, 8.944], [1.888, 7.322, 12.362], [4.138, 5.215, 8.406], [7.196, 8.347, 6.132], [10.31, 3.631, 10.748], [7.484, 7.977, 11.796], [1.452, 0.394, 10.17], [0.755, 1.652, 13.387], [1.593, 9.371, 9.585], [5.7, 3.711, 12.791], [1.435, 9.415, 7.984], [3.192, 10.084, 6.095], [8.231, 4.339, 5.443], [9.959, 1.586, 12.33], [5.116, 2.912, 7.869], [6.744, 0.899, 8.658], [8.43, 6.601, 9.812], [7.1, 5.345, 6.125], [7.702, 2.66, 7.17], [7.386, 6.855, 8.628], [3.076, 8.862, 10.02], [7.171, 6.848, 5.445], [1.369, 3.834, 10.333], [4.958, 5.754, 9.717], [2.472, 1.183, 11.149], [7.827, 2.971, 11.432], [4.354, 9.849, 9.909], [8.37, 6.714, 11.416], [7.14, 9.426, 11.192], [1.708, 10.411, 6.727], [7.702, 8.119, 7.662], [9.097, 1.572, 5.354], [4.934, 8.461, 15.298], [4.947, 6.945, 16.149], [4.488, 10.1, 8.324], [6.295, 1.896, 7.467], [0.543, 8.377, 10.272], [0.392, 0.66, 14.634], [5.653, 8.899, 6.15], [4.717, 10.113, 6.715], [10.487, 3.394, 6.657], [1.795, 5.252, 10.916], [2.808, 6.021, 11.958], [4.1, 6.288, 10.975], [4.078, 6.575, 23.76], [0.595, 6.575, 20.027], [4.573, 6.58, 18.287], [5.516, 10.078, 22.233], [9.729, 3.07, 18.497], [3.307, 1.459, 17.94], [0.982, 3.148, 13.839], [7.148, 1.294, 19.636], [1.96, 8.335, 19.574], [8.616, 8.255, 18.181], [5.772, 3.059, 20.105], [5.778, 6.589, 20.026], [1.636, 6.577, 23.708], [0.266, 3.078, 22.228], [9.328, 10.077, 23.76], [4.402, 1.328, 21.942], [3.106, 6.557, 19.773], [4.568, 3.096, 18.507], [5.778, 10.102, 20.042], [9.65, 8.328, 21.945], [4.516, 10.081, 18.234], [4.403, 8.326, 21.946], [0.629, 8.45, 18.04], [9.652, 4.828, 21.944], [9.747, 10.118, 18.38], [1.636, 3.078, 23.701], [5.859, 4.773, 18.12], [8.182, 4.826, 23.337], [5.519, 3.077, 22.238], [7.193, 4.852, 19.666], [9.328, 6.577, 23.759], [7.157, 8.318, 19.682], [0.578, 1.344, 18.052], [4.402, 4.826, 21.945], [1.678, 1.325, 21.746], [8.594, 4.801, 18.153], [0.267, 6.578, 22.234], [1.636, 10.081, 23.706], [2.93, 4.825, 23.334], [6.887, 3.08, 23.716], [6.93, 4.823, 21.753], [8.285, 3.056, 19.915], [2.001, 4.838, 19.626], [9.832, 6.465, 18.414], [6.93, 1.332, 21.753], [0.543, 3.044, 20.079], [6.929, 8.327, 21.752], [4.077, 10.076, 23.757], [2.93, 1.325, 23.331], [8.943, 8.021, 14.236], [5.516, 6.576, 22.235], [3.086, 3.077, 19.895], [2.931, 8.326, 23.335], [6.886, 10.08, 23.706], [5.811, 1.387, 18.076], [1.68, 4.829, 21.747], [0.534, 10.12, 20.042], [8.181, 8.326, 23.336], [9.33, 3.076, 23.757], [9.65, 1.326, 21.942], [8.328, 10.071, 19.829], [0.641, 4.718, 18.102], [4.077, 3.074, 23.76], [7.2, 4.548, 14.924], [8.552, 1.359, 18.08], [1.935, 1.318, 19.604], [6.887, 6.578, 23.708], [7.512, 1.474, 14.781], [8.331, 6.563, 19.9], [1.679, 8.327, 21.751], [0.267, 10.077, 22.232], [8.182, 1.327, 23.336], [-0.676, 6.642, 16.348], [6.454, 8.984, 14.974], [3.218, 5.218, 13.295], [9.016, 10.143, 14.03], [2.124, 0.958, 12.722], [7.483, 2.905, 16.132], [4.305, 9.774, 16.137], [7.274, 0.025, 12.332], [3.354, 4.761, 17.965], [9.77, 5.131, 14.268], [9.074, 9.685, 16.185], [1.881, 3.037, 16.22], [8.072, 7.852, 16.063], [5.888, 8.385, 18.118], [5.149, 5.056, 14.393], [1.752, 8.675, 15.458], [5.236, 0.889, 13.766], [9.511, 3.199, 16.238], [3.076, 10.104, 19.706], [3.326, 8.278, 18.006]]}, "run_times": ["melt and quench of 2 cells with the learned potential PET-MAD, 64 runs (164 atoms): 2,503 to 6,316 s each on 4 vCPUs (AMD EPYC, Intel Xeon).", "r²SCAN relaxation, 127 runs (164 atoms): 469 to 2,619 s each on 16 vCPUs (AMD EPYC, Intel Xeon).", "HSE06 single point, 4 runs (164 atoms): 750 to 1,124 s each on 16 vCPUs (AMD EPYC, Intel Xeon)."]}